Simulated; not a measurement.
{"formula": "SrPd4Si4", "space_group": "I4/m", "property": "orbital make-up of the electronic states", "method": {"name": "r²SCAN, with Löwdin's projections of the states", "program": "our DFT code", "known_error": "In our tests on 61 crystals, our DFT code and VASP agreed within 0.05 eV on a centre and 1 point on a share nine times in ten, but another choice of orbitals often changes a share by 10 to 60% of itself, and typically moves a centre by 0.1 eV, or by 0.3 for an early metal's d and 0.7 for a metal's p."}, "notes": ["Our DFT code projects the states on free atoms' orbitals, made orthogonal by Löwdin's method, and our own script averages over energy, so counts and shares are approximate.", "A shell's centre is the mean energy of the middle 80% of its filled states, over all its element's atoms, and its marks are the means around their 10% and 90% points. Its count includes its share of the bonds, so a formally empty shell has one too.", "Energies are from the Fermi level, and states are counted down to −12 eV, or −17 for Si 3p. A shell may have gaps between its marks, so its centre is a mean and needn't be a level. Weight in a distant band can pull a mark far out, and the centre too.", "Densities of states are of both spins, and are converged to about 5%, except beside narrow peaks and in dips. Those at the Fermi level are averaged over about 0.1 eV, so beside a steep edge they take in its tail.", "The rest of the states lies in shells that aren't named, such as most elements' outer s, or in no orbital, as between the atoms. Most metals' empty p shells aren't projected on, so their neighbours' counts and shares take in part of that weight.", "The empty d shell of Sr is projected on for the shares, and not for the counts.", "The d shell of Sr is wide enough to take in part of the neighbours' states, so its weight at the Fermi level can be too high."], "structure": {"cell": {"a": 8.35, "c": 4.597}, "sites": [["Sr", "2a", 0, 0, 0], ["Pd", "8h", 0.19, 0.3331, 0], ["Si", "8h", 0.1119, 0.6134, 0]], "relaxed_in": "r²SCAN", "starting_structure": "a calculated one from the Alexandria database"}, "values": {"filled_shells": {"Pd 4d": {"electrons_per_atom": 9.3, "centre_eV": -4.66, "lower_mark_eV": -6.7, "upper_mark_eV": -3.0}, "Si 3p": {"electrons_per_atom": 2.9, "centre_eV": -4.54, "lower_mark_eV": -8.7, "upper_mark_eV": -1.4}}, "states_at_the_fermi_level_per_eV_per_atom": 0.14, "mean_states_per_eV_per_atom_in_ranges_from_the_fermi_level": {"−1.5 to 0 eV": 0.17, "−0.3 to 0 eV": 0.096, "0 to 0.3 eV": 0.32, "0 to 1.5 eV": 0.39}, "shares_at_the_fermi_level_percent": {"Si 3p": 44, "Sr 4d": 21, "Pd 4d": 17, "the rest": 18}, "states_at_the_fermi_level_per_eV_per_atom_of_its_element": {"Sr 4d": 0.27, "Pd 4d": 0.055, "Si 3p": 0.14}}, "ground_state": {"method": "r²SCAN", "program": "our DFT code", "energy_above_hull_meV_per_atom": 14, "magnetic_order": "none"}, "notes_on_the_results": {"notes": ["Within 1.5 eV of the Fermi level the density of states, per eV and atom and averaged over about 0.1 eV, is highest (0.53) at +0.40 eV. Within 1.5 eV of the Fermi level it is lowest (0.088) at −0.15 eV."]}, "run_times": {"this_property": ["Our DFT code, r²SCAN single point with density of states, 2 runs (9 atoms, 9×9×9 k-mesh, 16×16×16 k-mesh for the density of states): 30 to 33 s each on 16 vCPUs (AMD EPYC).", "Of these, the runs added for the analysis of the shells (methods run: r²SCAN) used 8.8 vCPU-minutes.", "Of these, the runs added for the analysis of the Fermi level (methods run: r²SCAN) used 8.0 vCPU-minutes.", "A calculation may also rest on runs that weren't added for it."]}}